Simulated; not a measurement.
{"formula": "Sc3Hf2Sb3", "space_group": "P6_3/mcm", "property": "orbital make-up of the electronic states", "method": {"name": "r²SCAN, with Löwdin's projections of the states", "program": "our DFT code", "known_error": "In our tests on 61 crystals, our DFT code and VASP agreed within 0.05 eV on a centre and 1 point on a share nine times in ten, but another choice of orbitals often changes a share by 10 to 60% of itself, and typically moves a centre by 0.1 eV, or by 0.3 for an early metal's d and 0.7 for a metal's p."}, "notes": ["Our DFT code projects the states on free atoms' orbitals, made orthogonal by Löwdin's method, and our own script averages over energy, so counts and shares are approximate.", "A shell's centre is the mean energy of the middle 80% of its filled states, over all its element's atoms, and its marks are the means around their 10% and 90% points. Its count includes its share of the bonds, so a formally empty shell has one too.", "Energies are from the Fermi level, and states are counted down to −17 eV. A shell may have gaps between its marks, so its centre is a mean and needn't be a level. Weight in a distant band can pull a mark far out, and the centre too.", "Densities of states are of both spins, and are converged to about 5%, except beside narrow peaks and in dips. Those at the Fermi level are averaged over about 0.1 eV, so beside a steep edge they take in its tail.", "The rest of the states lies in shells that aren't named, such as most elements' outer s, or in no orbital, as between the atoms. Most metals' empty p shells aren't projected on, so their neighbours' counts and shares take in part of that weight.", "The d shell of Sc is wide enough to take in part of the neighbours' states, so its weight in the filled states and at the Fermi level can be too high.", "These states are calculated without spin–orbit coupling, which would split Hf 5d and Sb 5p."], "structure": {"cell": {"a": 8.462, "c": 5.786}, "sites": [["Sc", "6g", 0.255, 0, 0.25], ["Hf", "4d", "1/3", "2/3", 0], ["Sb", "6g", 0.6162, 0, 0.25]], "relaxed_in": "r²SCAN", "starting_structure": "a calculated one from the Alexandria database"}, "values": {"filled_shells": {"Sc 3d": {"electrons_per_atom": 2.0, "centre_eV": -1.58, "lower_mark_eV": -5.5, "upper_mark_eV": -0.2}, "Hf 5d": {"electrons_per_atom": 3.4, "centre_eV": -2.17, "lower_mark_eV": -6.6, "upper_mark_eV": -0.3}, "Sb 5s": {"electrons_per_atom": 1.5, "centre_eV": -10.36, "lower_mark_eV": -11.3, "upper_mark_eV": -7.9}, "Sb 5p": {"electrons_per_atom": 3.7, "centre_eV": -3.69, "lower_mark_eV": -5.5, "upper_mark_eV": -2.0}}, "states_at_the_fermi_level_per_eV_per_atom": 0.49, "mean_states_per_eV_per_atom_in_ranges_from_the_fermi_level": {"−1.5 to 0 eV": 0.66, "−0.3 to 0 eV": 0.69, "0 to 0.3 eV": 0.41, "0 to 1.5 eV": 0.69}, "shares_at_the_fermi_level_percent": {"Hf 5d": 42, "Sc 3d": 41, "Sb 5p": 6, "Sb 5s": 1, "the rest": 9}, "states_at_the_fermi_level_per_eV_per_atom_of_its_element": {"Sc 3d": 0.54, "Hf 5d": 0.84, "Sb 5s": 0.01, "Sb 5p": 0.081}}, "ground_state": {"method": "r²SCAN", "program": "our DFT code", "energy_above_hull_meV_per_atom": 42, "magnetic_order": "none"}, "notes_on_the_results": {"notes": ["Within 1.5 eV of the Fermi level the density of states, per eV and atom and averaged over about 0.1 eV, is highest (1.01) at +0.90 eV. Within 1.5 eV of the Fermi level it is lowest (0.11) at the lower end of that range."]}, "run_times": {"this_property": ["Our DFT code, r²SCAN single point with density of states (16 atoms, 150 k-points, 972-point k-mesh for the density of states): 62 s on 16 vCPUs (Intel Xeon)."]}}